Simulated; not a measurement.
{"formula": "Ba6IrBi2", "space_group": "P2_1/c", "property": "Bader charges", "method": {"name": "r²SCAN+rVV10, with Bader's analysis of the density", "program": "our DFT code", "known_error": "In our tests on over 100 crystals, our DFT code's and VASP's mean charges of an element differed by 0.01 e in the median, and by about 0.3 e at most, in perchlorates, where our DFT code's match a calculation with all the electrons."}, "notes": ["Sites are numbered by element in the order of the structure's list, and are given only where an element's atoms differ by 0.05 e or more.", "A Bader charge is not an oxidation state: in a salt it's usually smaller, and in an alloy it also counts how the atoms share the space.", "Our own script averages the atoms' charges, and gives any maximum of the density on a bond between two like atoms of a non-metal or metalloid to those atoms.", "The values leave out spin–orbit coupling.", "The remaining notes are on the crystal's structure and ground state.", "r²SCAN+rVV10 can give a metal moments that are too large, or that the real one lacks, and can choose the wrong order."], "caution": "Some of these results are doubtful; see the notes after them.", "values": {"mean_charges_e": null}, "structure": {"cell": {"a": 7.855, "b": 9.351, "c": 13.375, "beta": 124.31}, "sites": [["Ba", "4e", 0.1341, 0.0348, 0.255], ["Ba", "4e", 0.2121, 0.7058, 0.0568], ["Ba", "4e", 0.3741, 0.1618, 0.0539], ["Ir", "2a", 0, 0, 0], ["Bi", "4e", 0.2937, 0.1071, 0.7427]], "relaxed_in": "r²SCAN+rVV10", "starting_structure": "a calculated one from the Alexandria database"}, "ground_state": {"method": "r²SCAN+rVV10", "program": "our DFT code", "energy_above_hull_meV_per_atom": 57, "magnetic_order": "ferromagnetic"}, "notes_on_the_results": {"notes": ["A run for this analysis departs from the ground state's: a moment differs by 0.86 μB. So one of the two isn't converged, or they are in different states. For that reason its figures, which follow, don't count as the crystal's values.", "Bader charges, in e, as each element's mean: Ba +0.94, Ir −1.89 and Bi −1.89.", "Where an element's atoms differ, their charges by site are: Ba1 +0.87, Ba2 +0.97 and Ba3 +0.99.", "The atoms' regions have mean volumes, in Å³, of: Ba 39.9, Ir 39.9 and Bi 63.2.", "The remaining notes are on the crystal's structure and ground state.", "Spin–orbit coupling takes the ground state's density of states at the Fermi level from 0.24 to 0.33 per eV per atom."]}, "run_times": {"this_property": ["Our DFT code, r²SCAN+rVV10 single point with Bader charges, 2 runs (18 atoms, 120 k-points, spin-polarised): 9.6 to 21 min each on 16 vCPUs (Intel Xeon)."]}}